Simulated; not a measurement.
{"formula": "Cs3Tm2BiTe6", "space_group": "C2/m", "property": "refractive index and optical absorption", "method": {"name": "r²SCAN+rVV10 by independent particles, moved to HSE06's gap, without excitons, local fields, phonons or spin–orbit coupling", "program": "Our DFT code (and our DFT code for the ground state's spin–orbit coupling)", "known_error": "We have no test with 4f electrons held in the core, and in our tests on 54 other crystals with direct gaps over 1.2 eV, it missed the refractive index measured below the gap by 3% on average."}, "notes": ["If p, d or f levels of Bi and Te form a band edge, spin–orbit coupling mixes them, which can brighten a weak or forbidden transition, though not one that parity forbids, and can shrink the spread between polarisations. The 4f electrons of Tm are held in the core, so every transition from or to them is missing, and the real crystal can absorb light below these onsets.", "The onsets share the error of HSE06's gap. In our tests on 56 compounds of Tl, Pb or Bi, HSE06 without spin–orbit coupling missed the measured gap by 0.5 eV on average, and was usually too wide.", "Coordinates of k are in the reciprocal axes of the conventional cell.", "The remaining notes are on the crystal's structure and ground state.", "Tm is calculated as trivalent, with its 4f electrons held in the core, so their moment and levels are left out. Its PAW file is pslibrary's, regenerated with an added f projector that was set by agreement with VASP.", "Tm's empty 4f level may really lie below the conduction band, and narrow the gap.", "Without spin–orbit coupling, the gap in r²SCAN+rVV10 of a compound of Pb, Bi or Po can be far wider than the real one, as it is in PbTe and Bi₂Te₃.", "With spin–orbit coupling a gap in r²SCAN+rVV10 is usually too narrow, so it needn't be nearer the real one than the gap without."], "values": {"refractive_index_at_long_wavelengths": 2.66, "electronic_permittivity": 7.07, "refractive_index_at_589_nm": 3.0, "refractive_index_at_589_nm_by_polarisation": {"perpendicular to the ab plane": 2.81, "along b": 3.09, "along a": 3.1}, "birefringence_at_long_wavelengths": 0.167, "birefringence_at_589_nm": 0.29, "abbe_number": 5.4, "onset_of_direct_absorption_at_1_per_μm_eV": 2.95, "onset_above_band_gap_eV": 0.37, "onset_of_direct_absorption_at_10_per_μm_eV": 3.0, "direct_absorption_at_589_nm_per_μm": 0, "efficiency_of_an_ideal_solar_cell_0.5_μm_thick_by_direct_absorption_percent": 4.5}, "structure": {"cell": {"a": 7.798, "b": 13.504, "c": 9.203, "beta": 106.39}, "sites": [["Cs", "2a", 0, 0, 0], ["Cs", "4g", 0, 0.3362, 0], ["Tm", "4h", 0, 0.167, 0.5], ["Bi", "2d", 0, 0.5, 0.5], ["Te", "4i", 0.2214, 0, 0.6893], ["Te", "8j", 0.2343, 0.3293, 0.6905]], "relaxed_in": "r²SCAN+rVV10", "starting_structure": "a calculated one from the Alexandria database"}, "ground_state": {"method": "r²SCAN+rVV10", "program": "Our DFT code, and our DFT code for spin–orbit coupling", "energy_above_hull_meV_per_atom": 3, "magnetic_order_without_4f_moments": "none"}, "notes_on_the_results": {"notes": ["Every transition is moved up by 0.41 eV, which makes the least direct gap 2.90 eV, as in HSE06. The band gap in HSE06 is 2.58 eV, and without phonons nothing is absorbed between the two.", "The transition across r²SCAN+rVV10's least direct gap, at the zone-boundary point k = (0.5, 0.5, −0.5), is forbidden or nearly so: its Kane energy 2|p|²/m is under 0.01 eV. The first transition at that point whose mean Kane energy is 1 eV or more lies 0.61 eV higher.", "Some polarisation reaches 1 per μm at 2.94 eV, and at 3.04 eV all of them do, a spread of 0.10 eV. The first polarisation lies at 6° from a and the last perpendicular to the ab plane, 86° apart.", "Up to 10 eV, the mean ε₂, smoothed by 0.1 eV, has a peak of 18 at 3.6 eV.", "The mean indices, the absorption, its onsets and the efficiency are from n and k averaged over the three principal polarisations, whose permittivities are the eigenvalues of the complex tensor. The electronic permittivity is the mean of those eigenvalues in the static limit, and so needn't be the mean index squared.", "Sunlight (AM1.5G) offers 5.2 mA/cm² above the band gap of 2.58 eV, of which a film 500 nm thick on a mirror, with no reflection at its front, absorbs 2.2 by direct transitions. With only the radiative loss of a perfect absorber with that gap, a film's efficiency would be 4.5%. With so indirect a gap a real film also absorbs with a phonon's help, as silicon does, and could be far more efficient.", "Spin–orbit coupling, which is left out, narrows the least direct gap by an estimated 0.88 eV, and may move the onsets by as much. The absorption at 589 nm could then be much stronger. The Abbe number would be lower, with the edge so near to blue light. A solar cell's efficiency could be far from this one. That estimate is from r²SCAN's gaps with and without the coupling, in our DFT code.", "The remaining notes are on the crystal's structure and ground state.", "The earlier builds can't add it with PAW files that hold 4f electrons in the core. The two runs' gaps are 1.55 eV with the coupling and 2.18 eV without it, and the gap that is given adds that change to the ground state's own."]}, "run_times": {"this_property": ["Our DFT code, HSE06 single point with band energies (12 atoms, 3×3×3 k-mesh, bands at 9 k-points): 8.3 min on 16 vCPUs (Intel Xeon).", "Our DFT code, r²SCAN+rVV10 single point with independent-particle optics (12 atoms, 36 k-points, 168 bands, k·p interpolation between the k-points): 4.0 min on 4 vCPUs (Intel Xeon).", "Our DFT code, r²SCAN+rVV10 single point with independent-particle optics (12 atoms, 36 k-points, 1 k-point for the optics, 36 empty bands): 84 s on 4 vCPUs (Intel Xeon).", "Together these used 2.6 vCPU-hours."]}}